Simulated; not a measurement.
{"formula": "Ca2Ag3Zn4In", "space_group": "P-4m2", "property": "plasma frequency and Fermi velocity", "method": {"name": "r²SCAN", "program": "The DFT code and BoltzTraP2 26.3.1", "known_error": "In our tests on 28 metals, its plasma frequencies missed the measured ones by 13% in the median and were mostly too high, most of all in the magnets Fe and FeSn, at 1.7 and 2.6 times the measured."}, "notes": ["BoltzTraP2 interpolated the bands from 4496 irreducible k-points. The sums over the Fermi surface are at 300 K, without spin–orbit coupling. The plasma frequency is Drude's, unscreened. All electrons are taken to have one mean free path λ, which isn't calculated. Correlations that make electrons heavier are left out."], "structure": {"cell": {"a": 4.217, "c": 11.64}, "sites": [["Ca", "2g", 0, 0.5, 0.253], ["Ag", "1a", 0, 0, 0], ["Ag", "2g", 0, 0.5, 0.6343], ["Zn", "1c", 0.5, 0.5, 0.5], ["Zn", "1d", 0, 0, 0.5], ["Zn", "2g", 0, 0.5, 0.8521], ["In", "1b", 0.5, 0.5, 0]], "relaxed_in": "r²SCAN", "starting_structure": "a calculated one from the Alexandria database"}, "values": {"plasma_frequency_eV": 5.65, "rms_fermi_velocity_1e5_m_per_s": 7.32, "resistivity_times_mean_free_path_1e-16_ohm_m2": 12.2, "lowest_plasma_frequency_eV": 3.88, "highest_plasma_frequency_eV": 6.36, "resistivity_times_mean_free_path_along_best_axis_1e-16_ohm_m2": 9.84, "resistivity_times_mean_free_path_along_worst_axis_1e-16_ohm_m2": 23.1}, "ground_state": {"method": "r²SCAN", "program": "dft", "energy_above_hull_meV_per_atom": 74, "magnetic_order": "none"}, "notes_on_the_results": {"notes": ["The plasma frequency is 6.36 eV in the ab plane and 3.88 along c, with a root mean square of 5.65. On their own k-mesh, these sums have 0.47 states per eV and atom at the Fermi level.", "The resistivity times λ is 9.84 × 10⁻¹⁶ Ω m² in the ab plane and 23.1 along c, with a harmonic mean of 12.2."]}, "run_times": {"this_property": ["r²SCAN single point with band energies (10 atoms, 256 k-points, bands at 50 k-points): 23 s on 4 vCPUs (AMD EPYC).", "r²SCAN single point with band energies, 14 runs (10 atoms, 256 k-points): from 19 s (bands at 320 k-points) to 86 s (bands at 1,124 k-points) on 16 vCPUs, summing to 11 min.", "BoltzTraP2, band interpolation and Boltzmann transport, 5 runs (10 atoms, 9 bands): from 8 s (50 irreducible k-points) to 31 s (1,632 irreducible k-points) on 4 vCPUs (AMD EPYC), summing to 81 s.", "BoltzTraP2, band interpolation and Boltzmann transport (10 atoms, 9 bands, 4,496 irreducible k-points): 1.8 min on 32 vCPUs (Intel Xeon).", "Together these used 4.0 vCPU-hours."]}}